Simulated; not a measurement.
{"formula": "NbPS6", "space_group": "I4_1/acd", "property": "spin–orbit splittings at the band edges", "method": {"name": "r²SCAN with spin–orbit coupling", "program": "dft", "known_error": "In our tests on 11 semiconductors with no atom heavier than tellurium, r²SCAN's split-off energies were typically 5% under the measured ones (in Carrier and Wei, arXiv:cond-mat/0403409), while its gaps are usually too narrow, and its spin splittings have had only one test against measurement (Sakano et al., arXiv:1205.3005)."}, "notes": ["The bands, and so the gap, were made self-consistent with spin–orbit coupling, with no atom moved.", "The crystal has an inversion, which with time reversal keeps every level twofold, so no band's spins are split."], "caution": "The crystal's structure or ground state is in some doubt; see the notes after the results.", "structure": {"origin_choice": 2, "cell": {"a": 15.948, "c": 13.201}, "sites": [["Nb", "16f", 0.0757, 0.3257, 0.125], ["P", "16e", 0.4307, 0, 0.25], ["S", "32g", 0.0012, 0.0304, 0.6255], ["S", "32g", 0.0439, 0.2041, 0.0015], ["S", "32g", 0.1454, 0.1025, 0.768]], "relaxed_in": "r²SCAN+rVV10", "starting_structure": "a guess, made by putting other elements into another crystal's structure, and relaxing or resizing it with learned potentials"}, "values": {"r²SCAN_gap_without_the_coupling_eV": 0.66, "r²SCAN_gap_with_the_coupling_eV": 0.67, "valence_top_at": "Γ", "conduction_bottom_at": "Γ", "valence_spin_splitting_meV": 0, "valence_spin_splitting_coefficient_α_eV_Å": 0, "conduction_spin_splitting_meV": 0, "conduction_spin_splitting_coefficient_α_eV_Å": 0}, "ground_state": {"method": "r²SCAN+rVV10", "program": "dft", "energy_above_hull_meV_per_atom": 1, "magnetic_order": "none"}, "notes_on_the_results": {"notes": ["Without the coupling, neither edge is a threefold level that lies clear of the other bands, so no split-off energy is given.", "The remaining notes are on the crystal's structure and ground state.", "At its size, the gap in r²SCAN+rVV10 is typically 20 to 40% too narrow, by our tests, and can be under half the real one."]}, "run_times": {"this_property": ["r²SCAN single point, 2 runs (64 atoms): 11 s (2×2×2 k-mesh) and 19 s (3×3×3 k-mesh) on 16 vCPUs (AMD EPYC).", "r²SCAN single point with band energies, 2 runs (64 atoms, 3×3×3 k-mesh): 16 s (bands at 3 k-points) and 33 s (bands at 13 k-points) on 16 vCPUs (AMD EPYC).", "r²SCAN+SOC single point with band energies (64 atoms, 2×2×2 k-mesh, with a search for the band edges over many further k-points): 1.9 min on 16 vCPUs (AMD EPYC).", "Together these used 52 vCPU-minutes."]}}